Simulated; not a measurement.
{"formula": "PbZnCl4", "space_group": "I4_1/amd", "property": "electric field gradients and quadrupole couplings", "method": {"name": "r²SCAN+rVV10", "program": "dft", "known_error": "In our tests on 74 crystals, 83 quadrupole couplings of various elements lay typically 10% from the measured ones, and within 25% four times in five, though small ones can be far off."}, "notes": ["The gradients are for atoms at rest. Vzz is the tensor's principal value of largest size. A coupling is the size of eQVzz/h, for the isotope's tabulated quadrupole moment Q (Stone, IAEA, INDC(NDS)-0833, 2021).", "Spin–orbit coupling is left out, which can move the gradients at and beside Pb. In our tests it moved some heavy elements' by next to nothing, and Bi's in Bi₂Se₃ by over half.", "We haven't compared a gradient at Pb with measurement, so the known error doesn't cover it.", "The remaining notes are on the crystal's structure and ground state.", "Without spin–orbit coupling, the gap in r²SCAN+rVV10 of a halide of Tl or Pb is typically about 10% too narrow.", "With spin–orbit coupling a gap in r²SCAN+rVV10 is usually too narrow, so it needn't be nearer the real one than the gap without."], "values": {"sites": {"Pb": {"Vzz_1e21_V_per_m2": 0.28, "asymmetry": 0.0}, "Zn": {"Vzz_1e21_V_per_m2": -2.12, "asymmetry": 0.0, "isotope": "67Zn", "quadrupole_coupling_size_MHz": 6.25, "highest_NQR_line_MHz": 1.87}, "Cl": {"Vzz_1e21_V_per_m2": 10.8, "asymmetry": 0.72, "Vzz_axis": "towards a neighbouring Zn", "isotope": "35Cl", "quadrupole_coupling_size_MHz": 21.3, "highest_NQR_line_MHz": 11.5}}}, "structure": {"origin_choice": 2, "cell": {"a": 9.17, "c": 8.068}, "sites": [["Pb", "4a", 0, 0.75, 0.125], ["Zn", "4b", 0, 0.25, 0.375], ["Cl", "16h", 0, 0.0644, 0.1917]], "relaxed_in": "r²SCAN+rVV10", "starting_structure": "a calculated one from the Alexandria database"}, "ground_state": {"method": "r²SCAN+rVV10", "program": "dft", "energy_above_hull_meV_per_atom": 41, "magnetic_order": "none"}, "notes_on_the_results": {"notes": ["By Löwdin's projections, Cl's p orbital along the axis of Vzz holds 1.77 electrons, and the two across it 1.91 each on average. These counts move charge from anions to cations, so they compare only between sites with like neighbours, and to about 0.03 electron. In our tests an imbalance of under 0.2 electron followed the gradient poorly."]}, "run_times": {"this_property": ["r²SCAN+rVV10 single point with electric field gradients (12 atoms, 5×5×5 k-mesh): 29 s on 4 vCPUs (Intel Xeon).", "r²SCAN+rVV10 single point (12 atoms, 5×5×5 k-mesh): 33 s on 4 vCPUs (Intel Xeon).", "Together these used 4.1 vCPU-minutes."]}}